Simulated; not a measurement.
{"formula": "CuGa3As2Te2", "space_group": "P-4m2", "property": "point defect", "of": {"defect": "As vacancy"}, "method": {"name": "r²SCAN+rVV10 supercell at one k-point, searched from several starting structures in PBEsol, corrected for its size, and set against HSE06's band edges", "program": "VASP 6.6.1, with our DFT code for the band edges and the permittivity, and pydefect 0.10.1 for the correction", "known_error": "Seven anion vacancies' levels were 0.6 eV from measured ones on average; formation energies were 0.5 eV off for Schottky and Frenkel pairs, nearly all in halides, and a like calculation of neutral oxygen vacancies was 0.8 eV off."}, "notes": ["The remaining notes are on the crystal's structure and ground state.", "r²SCAN+rVV10 puts Cu's and Ag's filled d levels too high, so such a compound's gap is typically 0.6 to 1.1 eV too narrow, and can close.", "With spin–orbit coupling a gap in r²SCAN+rVV10 is usually too narrow, so it needn't be nearer the real one than the gap without."], "caution": "Some of these results are doubtful; see the notes after them.", "values": {"host_band_gap_eV": 0.93, "stable_charges": null, "transition_levels": [{"charges": "-1/-3", "above_valence_band_eV": null, "below_conduction_band_eV": null}], "formation_energy_with_fermi_level_at_valence_band_top_eV": {"-1": null, "-3": 4.03}, "formation_energy_with_fermi_level_in_mid_gap_eV": 2.64, "growth_for_these_energies": {"favours_the_defect": "most", "chemical_potentials_from_elements_at_0_K_eV": {"As": -0.48}, "in_equilibrium_with": ["the phases into which the crystal would decompose, in its place", "solid GaAs from the Materials Project", "solid CuGaTe₂ from the Materials Project", "solid Cu₃Ga from the Materials Project", "solid GaTe from the Materials Project"]}, "opposite_growth": {"chemical_potentials_from_elements_at_0_K_eV": {"As": 0.0}, "in_equilibrium_with": ["the phases into which the crystal would decompose, in its place", "elemental As"], "adds_to_formation_energy_eV": 0.48}}, "structure": {"cell": {"a": 4.098, "c": 11.733}, "sites": [["Cu", "1a", 0, 0, 0], ["Ga", "1d", 0, 0, 0.5], ["Ga", "2f", 0.5, 0.5, 0.2653], ["As", "2g", 0, 0.5, 0.3822], ["Te", "2g", 0, 0.5, 0.8742]], "relaxed_in": "r²SCAN+rVV10", "starting_structure": "a calculated one, made by putting other elements into a structure from the Materials Project or the Crystallography Open Database and relaxing it with the learned potential PET-OMat"}, "ground_state": {"method": "r²SCAN+rVV10", "program": "our DFT code", "energy_above_hull_meV_per_atom": 16, "magnetic_order": "none"}, "notes_on_the_results": {"notes": ["Charges from +3 to −3 were calculated, in a supercell of 64 atoms whose images lie 11.6 Å apart. There, at one mean-value k-point, away from Γ, VASP relaxed 16 defect structures with PBEsol, and then, with r²SCAN+rVV10, the best at each charge that the defect held. A relaxation stops, often at its first step in the second functional, once it is predicted to gain under 4 meV more in the first or 8 meV in the second, and that gain is counted. One that runs out of steps may have up to 50 meV left. The size correction (after Kumagai and Oba) uses a static permittivity of 12.3 to 12.5 by axis, from our DFT code's perturbation theory with r²SCAN. That functional gives this crystal a direct gap of only 0.42 eV, so the permittivity is a rough one, from a coarse k-mesh that avoids the points of high symmetry.", "Aligned by the mean electrostatic potential, HSE06's valence-band top lies 0.34 eV below r²SCAN+rVV10's, and its conduction-band bottom 0.20 eV above r²SCAN+rVV10's, whose gap is 0.40 eV with the supercell's settings. These values leave out spin–orbit coupling, which narrows the ground state's gap by 0.12 eV. Unless it is said below, a deep level stays put while those edges move, so its depth changes by that edge's shift.", "At a charge of +1, its 4 nearest Ga (at first 2.47 Å away) move by up to 0.7 Å outwards and 0.7 Å inwards. At a charge of −3, one Ga atom nearby moves 2.4 Å, into the empty site, and then has 3 Ga at 2.43 Å.", "These energies put the crystal 16 meV per atom above its competing phases of other formulas, which is within the functional's error, so it is taken as level with them, which narrows the chemical potentials' range or fixes them.", "These further numbers aren't settled. By r²SCAN+rVV10's own states, at +1 and −3, (+1/−3) lies 0.32 eV above the valence-band top. With a calculated band mass of 0.4 free-electron masses, a hydrogen-like model would bind the hole at a charge of −2 by roughly 0.31 eV, though it doesn't hold for so tight an orbit.", "A charge of −2 may be stable too, since there is only a bound on its energy. Whether a charge more positive than −1 is stable isn't known, since that turns on an energy that this method can't give.", "These numbers aren't settled, and are only for information. The charges that came out stable are +1 and −3. With the Fermi level at the valence-band top, the formation energy came out at 2.76 eV at a charge of +1 and 3.64 eV or less at −1. A bound isn't a run's energy, but that of the next charge with a weakly bound carrier added. Counted from the valence-band top, the runs put the level (+1/−3) at 0.32 eV.", "At a charge of −3 it has in effect become Ga on As's site beside a vacancy of Ga. No barrier to that change was calculated, so a plain vacancy may persist, with other levels. Only the nearest neighbours are listed, so longer bonds may be left out."]}, "run_times": {"this_property": ["Our DFT code, r²SCAN single point, 2 runs (8 atoms): 11 s (50 k-points) and 14 s (196 k-points) on 4 vCPUs (AMD EPYC).", "Our DFT code, r²SCAN single point with band energies, 3 runs (8 atoms): from 11 s (147 k-points, bands at 4 k-points) to 30 s (128 k-points, bands at 85 k-points) on 4 vCPUs (AMD EPYC), summing to 54 s.", "Our DFT code, HSE06 single point with band energies (8 atoms, 147 k-points, bands at 3 k-points): 2.0 min on 16 vCPUs (AMD EPYC).", "Our DFT code, HSE06 single point (8 atoms, 147 k-points): 60 s on 16 vCPUs (AMD EPYC).", "Our DFT code, r²SCAN DFPT permittivity and Born charges with their ground state (8 atoms, 50 k-points): 6.3 min on 4 vCPUs (AMD EPYC).", "Our DFT code, r²SCAN DFPT Γ-point phonons with their ground state (8 atoms, 50 k-points): 22 min on 4 vCPUs (AMD EPYC).", "pydefect, finite-size charge corrections, 16 runs: 2 to 3 s each on 4 vCPUs, summing to 34 s.", "Its runs, timed or not, include those on the perfect crystal, and any on an element, but not those behind its hull of competing phases."]}}